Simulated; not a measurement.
{"formula": "Ta4Ir5In", "space_group": "Pmmm", "property": "Bader charges", "method": {"name": "r²SCAN, with Bader's analysis of the density", "program": "our DFT code", "known_error": "In our tests on over 100 crystals, our DFT code's and VASP's mean charges of an element differed by 0.01 e in the median, and by about 0.3 e at most, in perchlorates, where our DFT code's match a calculation with all the electrons."}, "notes": ["Sites are numbered by element in the order of the structure's list, and are given only where an element's atoms differ by 0.05 e or more.", "A Bader charge is not an oxidation state: in a salt it's usually smaller, and in an alloy it also counts how the atoms share the space.", "Our own script averages the atoms' charges, and gives any maximum of the density on a bond between two like atoms of a non-metal or metalloid to those atoms.", "Electrons between the atoms, as in an electride, count as an atom's unless the density has a maximum there.", "The values leave out spin–orbit coupling."], "structure": {"cell": {"a": 2.89, "b": 3.795, "c": 14.642}, "sites": [["Ta", "2q", 0, 0, 0.0966], ["Ta", "2q", 0, 0, 0.2959], ["Ir", "1f", 0.5, 0.5, 0], ["Ir", "2t", 0.5, 0.5, 0.1963], ["Ir", "2t", 0.5, 0.5, 0.3929], ["In", "1c", 0, 0, 0.5]], "relaxed_in": "r²SCAN", "starting_structure": "a calculated one from the Alexandria database"}, "values": {"mean_charges_e": {"Ta": 1.37, "Ir": -1.23, "In": 0.68}, "charges_of_unlike_sites_e": {"Ta1": 1.31, "Ta2": 1.43, "Ir1": -1.33, "Ir2": -1.29, "Ir3": -1.12}, "mean_basin_volumes_Å3": {"Ta": 12.7, "Ir": 19.1, "In": 14.4}}, "ground_state": {"method": "r²SCAN", "program": "our DFT code", "energy_above_hull_meV_per_atom": 61, "magnetic_order": "none"}, "run_times": {"this_property": ["Our DFT code, r²SCAN single point with Bader charges (10 atoms, 588 k-points): 71 s on 4 vCPUs (Intel Xeon)."]}}